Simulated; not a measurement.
{"formula": "PtCu2Au5", "space_group": "Pbam", "property": "Mössbauer parameters", "of": {"nucleus": "197Au"}, "method": {"name": "r²SCAN", "program": "dft", "known_error": "Those of linear gold(I) were 11 to 38% too small, and those of square-planar gold(III) up to 1.9 mm/s off, most of all where the measured one is near zero."}, "notes": ["Spin–orbit coupling is left out, which can move the gradients at and beside Pt and Au. In our tests it moved some heavy elements' by next to nothing, and Bi's in Bi₂Se₃ by over half."], "structure": {"cell": {"a": 5.648, "b": 11.279, "c": 3.973}, "sites": [["Pt", "2a", 0, 0, 0], ["Cu", "4h", 0.2445, 0.1211, 0.5], ["Au", "2c", 0, 0.5, 0], ["Au", "4g", 0.0042, 0.2487, 0], ["Au", "4h", 0.2464, 0.8759, 0.5]], "relaxed_in": "r²SCAN", "starting_structure": "a calculated one from the Alexandria database"}, "values": {"sites": {"Au1": {"isomer_shift_mm_per_s": null, "quadrupole_splitting_mm_per_s": -1.07, "Vzz_1e21_V_per_m2": -9.48, "asymmetry": 0.61, "Vzz_axis": "at 72° to its shortest bond (to Cu)"}, "Au2": {"isomer_shift_mm_per_s": null, "quadrupole_splitting_mm_per_s": -0.9, "Vzz_1e21_V_per_m2": -8.16, "asymmetry": 0.48, "Vzz_axis": "at 32° to its shortest bond (to Pt)"}, "Au3": {"isomer_shift_mm_per_s": null, "quadrupole_splitting_mm_per_s": -0.89, "Vzz_1e21_V_per_m2": -7.79, "asymmetry": 0.71, "Vzz_axis": "along c"}}}, "ground_state": {"method": "r²SCAN", "program": "dft", "energy_above_hull_meV_per_atom": 26, "magnetic_order": "none"}, "notes_on_the_results": {"notes": ["The parameters are for atoms at rest. Velocities are for the γ ray of 77.3 keV. The splitting has the sign of eQVzz, for the ground level's tabulated quadrupole moment Q of +547 mb (Stone, IAEA, INDC(NDS)-0833, 2021). A site's number counts its element's sites in the structure's order.", "At Au1 the isomer shift comes out as +0.28 mm/s.", "At Au2 the isomer shift comes out as +0.16 mm/s.", "At Au3 the isomer shift comes out as +0.32 mm/s.", "By Löwdin's projections in the DFT code, Au1's d orbitals hold 9.74 electrons, and dxy + dx²−y² − (dxz + dyz)/2 − dz² is +0.02, with z along the axis of Vzz; Au2's d orbitals hold 9.75 electrons, and dxy + dx²−y² − (dxz + dyz)/2 − dz² is +0.02, with z along the axis of Vzz; Au3's d orbitals hold 9.74 electrons, and dxy + dx²−y² − (dxz + dyz)/2 − dz² is +0.02, with z along the axis of Vzz. These counts move charge from anions to cations, so they compare only between sites with like neighbours, and to about 0.03 electron. A positive imbalance makes Vzz more positive, but uneven p orbitals, which aren't counted, often outweigh it.", "The isomer shift is against a source in Pt, from the density at the nucleus by a straight line that is fitted to the measured shifts of 12 sites. It misses those by nearly a fifth of their range, so the shift isn't given as a value."]}, "run_times": {"this_property": ["r²SCAN single point with electric field gradients (16 atoms, 704 k-points): 2.7 min on 4 vCPUs (Intel Xeon).", "r²SCAN single point with electric field gradients on a coarser k-mesh as a check (16 atoms, 378 k-points): 53 s on 4 vCPUs (Intel Xeon).", "r²SCAN single point (16 atoms, 324 k-points): 31 s on 16 vCPUs (Intel Xeon).", "Together these used 23 vCPU-minutes."]}}